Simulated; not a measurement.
{"property": "adsorption energy beyond DFT", "adsorbate": "GaMe3", "adsorbate_name": "trimethylgallium", "adsorbate_formula": "C3H9Ga", "surface": "bare Ru(0001)", "series": ["Adsorption of compounds of Ga on bare Ru(0001), changing the ligands", "Adsorption of the compounds MMe3 on bare Ru(0001), changing the central atom M", "Adsorption of GaMe3 on the close-packed faces of bare metals, changing the metal", "Adsorption of GaMe3 on the metals, nitrides and oxides that meet in selective deposition, changing the surface", "Adsorption of GaMe3 on Ru(0001), changing how the surface is ended"], "definition": "The energy of the slab with one adsorbate, less those of the relaxed clean slab and the free adsorbate, so that a negative one means binding. It has no zero-point, thermal or spin–orbit term.", "slab": "The slab was cut from the bulk crystal, with 4 atomic layers. The lowest 2 are held at the bulk's places. Its cell has 64 Ru, and one adsorbate on one side, which is 0.99 per nm².", "structures": "A value beyond DFT is from single points on r²SCAN+rVV10's lattice and structures, and not at its own minimum. The structure with the adsorbate is the lowest found in which it stays whole, from poses that learned potentials proposed. Its Ga is bonded to 3 Ru of the surface; 3 of its C are each bonded to 1 Ru of the surface.", "methods": {"RPA": "Exact exchange and the RPA's correlation on PBEsol's orbitals, with PAW, cutoffs of 570 eV for the orbitals and 200 eV for the response, and the DFT code's own corrections for that cutoff and for the mesh. It takes the whole slab, without spin, in a cell 22 Å high, with a shifted 2×2 mesh, and the free adsorbate in a box. The slab has Fermi–Dirac smearing of 0.1 eV.", "the functionals": "Plane-wave PAW DFT, with a dipole correction and Gaussian smearing of 0.2 eV, extrapolated to none. r²SCAN+rVV10 relaxed the slabs at a cutoff of 570 eV with a shifted 2×2 mesh, and their energies are single points with a shifted 3×3 mesh. rev-vdW-DF2 and vdW-DF2 each relaxed the lowest structure and its references again, with no search of its own (so a looser form may be lower in it) and with the slab scaled to its own lattice, at 510 eV (570 for vdW-DF2). The free adsorbate is in a box, at Γ with 0.01 eV of smearing, relaxed from a conformer that the learned potential OrbMol chose. The DFT code's cutoffs are the middle of a smooth edge, and its single points have its search for lower electronic states. The slab's runs have no spin."}, "known_errors": {"beyond DFT": "This sort of face and adsorbate is unchecked against measurements. Against 16 measured energies of NH₃ and small organic molecules on Cu, Ag, Au and Pt, RPA erred by 0.12 eV (18%) on average, and missed our marks for changes between like cases; r²SCAN+rVV10 erred by 0.22 eV (31%) in the same cases. In tests of convergence alone, a finer mesh or a higher response cutoff moved the RPA by 0.01 eV (1%) on average.", "the functionals": "Against 16 measured energies of NH₃ and small organic molecules on Cu, Ag, Au and Pt, r²SCAN+rVV10 failed our check. It missed them by 0.22 eV on average (31% of their mean), always binding too strongly, and changes between like cases by 0.22 eV (42%). The other methods' errors in the energies were 11% in rev-vdW-DF2, 34% in vdW-DF2 and 55% in RPBE (4 cases). None of those adsorbates had Ga. Against the RPA on its own structures, on Cu, Ru, Mo and TiN, r²SCAN+rVV10 bound molecules more strongly by 0.42 eV on average (44%, in 38 cases), and atoms and radicals by 0.45 eV (12%, in 17). rev-vdW-DF2 did so by 21% and 13%. In 70 random cases, two searches that were at least as thorough as this one differed by over 0.05 eV in five (by up to 1.2 eV, or about 50%), and in a sixth only one of them found a minimum with the molecule whole. So a lower structure is missed in a few per cent or more. In 25 cases, 1.3 to 2 times the area moved the energy by 0.02 eV on average (1%), and 0.19 at most. On ten metallic faces two more held layers moved CO's and O's energies by 0.06 eV on average (2%), and by 0.13 at most."}, "notes": ["In r²SCAN+rVV10 the search also met a lower product of a reaction, so the whole adsorbate is at best metastable."], "adsorption_energy_eV": {"RPA": -1.22, "r²SCAN+rVV10": -1.88, "rev-vdW-DF2": -1.47}, "agreement": "All the methods agree on the sign.", "structure": {"about": "In Å, from the slab's nearest atom, with z along the outward normal.", "cell_ang": [[10.788, 0.0, 0.0], [-5.394, 9.343, 0.0], [0.0, 0.0, 27.0]], "adsorbate": ["Ga -1.41 0.81 2.00", "C -3.10 -0.17 2.54", "H -3.86 -0.61 1.86", "H -3.65 0.55 3.15", "H -2.74 -1.01 3.14", "C 0.29 -0.16 2.53", "H -0.06 -1.00 3.13", "H 0.85 0.56 3.12", "H 1.05 -0.61 1.85", "C -1.40 2.77 2.54", "H -1.40 3.65 1.87", "H -2.30 2.89 3.15", "H -0.49 2.88 3.14"], "nearest_atoms_of_the_slab": ["Ru 0.00 0.00 0.00", "Ru -2.82 0.00 0.00", "Ru -1.41 2.45 0.00", "Ru 2.67 0.05 -0.08", "Ru 1.29 -2.33 -0.08", "Ru -0.04 4.73 -0.08", "Ru -4.12 -2.33 -0.08", "Ru -5.48 0.04 -0.08", "Ru -2.78 4.73 -0.08", "Ru 1.33 2.40 -0.07", "Ru -1.41 -2.34 -0.07", "Ru -4.14 2.39 -0.08", "Ru 3.98 -2.30 -0.07"]}, "run_times": ["the RPA on PBEsol's orbitals, in the DFT code, 2 runs (64 to 77 atoms): 150 to 151 s each on one H200.", "the RPA on PBEsol's orbitals, for the free adsorbate, in the DFT code (13 atoms): 46 s on one H100."]}